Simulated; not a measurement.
{"formula": "KTlUBr6", "space_group": "P-31c", "property": "band gap", "method": {"name": "HSE06, without phonons or spin–orbit coupling", "program": "dft", "known_error": "We have no test on such magnets, and in our tests on four magnetic dioxides of actinides HSE06 missed the measured gap by 0.3 eV on average."}, "notes": ["The least direct gap is taken within one spin.", "Spin–orbit coupling, which is left out, may narrow this gap.", "In our tests on 202 insulators with thallium, it took 0.15 eV off the gap in the median, and up to 1.0.", "HSE06's band edges were sought on its k-mesh, at points where the ground state's bands lie at or near their edges, and where its own levels pointed to a narrower gap. So a place that symmetry doesn't fix is usually taken from those bands, and is only rough.", "Coordinates of k are in the reciprocal axes of the conventional cell.", "The remaining notes are on the crystal's structure and ground state.", "The ground state's moments on uranium are the spins alone, without the orbital moments that spin–orbit coupling brings. The real moments on uranium, and their order, may be quite different, or they may vanish.", "r²SCAN+U can choose the wrong magnetic order, or give one to a crystal that really has none."], "caution": "The crystal's structure or ground state is in some doubt; see the notes after the results.", "values": {"band_gap_eV": 2.95, "gap_type": "indirect, but nearly direct", "valence_top_at": "Γ", "conduction_bottom_at": "near k = (0.33, 0.33, 0.01)", "least_direct_gap_eV": 2.98, "least_direct_gap_at": "Γ", "band_gap_with_spin_orbit_eV": null, "sizes_of_the_largest_moments_within_atomic_spheres_μB": {"U": 1.94}}, "structure": {"cell": {"a": 8.024, "c": 13.101}, "sites": [["K", "2b", 0, 0, 0], ["Tl", "2c", "1/3", "2/3", 0.25], ["U", "2d", "2/3", "1/3", 0.25], ["Br", "12i", 0.049, 0.383, 0.6263]], "relaxed_in": "r²SCAN+U (U = 1 eV on uranium)", "starting_structure": "a calculated one from the Alexandria database"}, "ground_state": {"method": "r²SCAN+U", "program": "dft", "energy_above_hull_meV_per_atom": 26, "band_gap_eV": 1.69, "band_gap_with_spin_orbit_eV": 1.4, "magnetic_order": "ferromagnetic", "kind_of_order_is_decided_in_this_method": false}, "notes_on_the_results": {"notes": ["Both edges belong to the majority spin.", "HSE06 with spin–orbit coupling isn't set up here for magnets. The change that the coupling makes in r²SCAN+U would leave a gap of 2.66 eV, but what it does to this partly filled shell there needn't hold in HSE06.", "The remaining notes are on the crystal's structure and ground state.", "The magnetic order is undecided, since the lowest states are too close to rank with confidence. The spins lie 8.0 Å or more apart and hardly couple, so they would be paramagnetic at all but the lowest temperatures."]}, "run_times": {"this_property": ["HSE06 single point with band energies (18 atoms, 12 k-points, bands at 3 k-points, spin-polarised): 7.9 min on 16 vCPUs (Intel Xeon).", "HSE06 single point with band energies (18 atoms, 12 k-points, bands at 3 k-points, spin-polarised): 4.1 min on 32 vCPUs (Intel Xeon).", "PBEsol+U single point, 2 runs (18 atoms, 2×2×2 k-mesh, spin-polarised): 18 to 33 s each on 4 vCPUs (Intel Xeon).", "PBEsol+U search for the lowest filling of the orbitals (18 atoms, 2×2×2 k-mesh, spin-polarised, light settings): 3.2 min on 4 vCPUs (Intel Xeon).", "Together these used 4.6 vCPU-hours."]}}